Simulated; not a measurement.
{"formula": "La2Al2I", "space_group": "P6_3/mmc", "property": "surface energy and work function", "of": {"face": "(0 0 0 1)", "termination": "half a plane of I, with La at 2.31 Å beneath it as cut"}, "method": {"name": "r²SCAN+rVV10 on a slab", "program": "dft", "known_error": "In our r²SCAN tests, work functions were 0.2 eV too low on average and up to 0.7 (37 faces of 16 crystals), and five elements' mean surface energies within 21% of measurement; compounds' are untested."}, "notes": ["The surface stress is rough: in our test on one face of a metal, it went from 0.8 to 1.9 N/m with the mesh and the thickness.", "The cut leaves half of one plane on each side, and a face that ends in a whole plane can have very different values.", "The cut breaks 18.0 La–I (3.43 Å) bonds per nm², for the two new faces together.", "The slab is bare and stoichiometric. A learned potential (PET-OMat) chose its cut and starting positions, from which r²SCAN+rVV10 relaxed it. A reconstruction may have been missed, and no other thickness was tried.", "The values leave out spin–orbit coupling."], "values": {"surface_energy_J_per_m2": 0.6, "work_function_eV": 3.35, "tensile_surface_stress_averaged_over_directions_N_per_m": 0.2, "outer_atoms_move_out_from_slab_middle_A": {"I": -0.05}}, "structure": {"cell": {"a": 4.382, "c": 17.66}, "sites": [["La", "4e", 0, 0, 0.1192], ["Al", "4f", "1/3", "2/3", 0.5064], ["I", "2c", "1/3", "2/3", 0.25]], "relaxed_in": "r²SCAN+rVV10", "starting_structure": "a measured one from the Crystallography Open Database", "slab": {"atoms": 20, "thickness_A": 17.7, "surface_cell": {"a": 4.38, "b": 7.59, "gamma": 90.0}}}, "ground_state": {"method": "r²SCAN+rVV10", "program": "dft", "energy_above_hull_meV_per_atom": 0, "magnetic_order": "none"}, "notes_on_the_results": {"notes": ["Another cut of this face gives 0.7 J/m², as the mean of its two sides."]}, "run_times": {"this_property": ["The learned potential PET-OMat, first guess at the structure, which DFT may not use (10 atoms): 10 s on 4 vCPUs (AMD EPYC).", "The learned potential PET-OMat, screening and relaxations of candidate slabs, 3 runs (at most 112 atoms): from 37 s (1 face) to 2.2 min (14 faces) on 16 vCPUs (AMD EPYC), summing to 3.5 min.", "r²SCAN+rVV10 relaxation in a fixed cell, 5 runs (cell with vacuum): from 1.8 min (10 atoms, 81 k-points, 3 steps) to 6.4 min (30 atoms, 18 k-points, 5 steps) on 16 vCPUs (Intel Xeon), summing to 20 min.", "r²SCAN+rVV10 single point, 9 runs: from 13 s (10 atoms, 676 k-points) to 2.6 min (30 atoms, 39 k-points, cell with vacuum) on 16 vCPUs, summing to 8.2 min.", "Together these used 8.4 vCPU-hours.", "These runs were for 5 cuts of its faces together."]}}